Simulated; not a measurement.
{"formula": "WTe2", "space_group": "Pmn2_1", "property": "the optical frequencies, with the atoms that move in each", "method": {"name": "lattice dynamics at Γ, starting from the crystal as relaxed in r²SCAN+D4", "program": "our DFT code", "run_in": "r²SCAN+D4", "as_run": ["Our DFT code calculated the vibrations at Γ from displacements in r²SCAN+D4, for the relaxed crystal."], "in_general": "The harmonic frequencies at the zone centre of the primitive cell are calculated in the ground state's own method and magnetic order, for a metal or an insulator. They leave out the longitudinal shift, anharmonicity and the rest of the zone, so they can't show that a crystal is stable. Against 15 or more crystals' measurements, r²SCAN's and HSE06's highest frequency was typically 2 or 3% off, more if soft. Our DFT code gives the force constants, or VASP the forces on displaced atoms, from which our own scripts take them. The scripts impose the crystal's symmetry and the acoustic sum rule, and find the modes."}, "notes": ["Our DFT code calculated the vibrations at Γ from displacements in r²SCAN+D4, for the relaxed crystal."], "caution": "Some of these results are doubtful; see the notes after them.", "values": {"lowest_optical_vibration_at_Γ_in_cm⁻¹": 3, "highest_vibration_at_Γ_without_the_longitudinal_shift_in_cm⁻¹": 240}, "structure": {"cell": {"a": 3.503, "b": 6.284, "c": 14.476}, "sites": [["W", "2a", 0, 0.0637, 0], ["W", "2a", 0, 0.5807, 0.4854], ["Te", "2a", 0, 0.1848, 0.3922], ["Te", "2a", 0, 0.3217, 0.8493], ["Te", "2a", 0, 0.6677, 0.0932], ["Te", "2a", 0, 0.8384, 0.6361]], "relaxed_in": "r²SCAN+D4", "starting_structure": "a calculated one from the Materials Project"}, "notes_on_the_results": {"notes": ["Optical vibrations at Γ in cm⁻¹, each with the element that has the largest share of its kinetic energy: 3 (58% Te), 21 (58% Te), 26 (56% Te), 81 (83% Te), 88 (84% Te), 89 (62% Te), 90 (61% Te), 112 (100% Te), 112 (99% Te), 116 (93% Te), 117 (92% Te), 118 (84% Te), 121 (83% Te), 127 (94% Te), 132 (94% Te), 133 (92% Te), 134 (82% Te), 136 (91% Te), 137 (80% Te), 156 (50% W), 157 (50% W), 160 (86% Te), 161 (60% W), 162 (61% W), 163 (85% Te), 173 (60% Te), 174 (62% Te), 213 (82% W), 213 (81% W), 215 (62% W), 217 (62% W), 240 (51% W), 240 (50% Te).", "The lowest frequency is too near zero to tell whether the crystal would distort, since for such a vibration a real one under 20 cm⁻¹ can't be told from an imaginary one.", "Each element's frequency in cm⁻¹, if one of its atoms moved in every primitive cell, all in step, with the other atoms held, as a root mean square over sites and directions: W 160 and Te 133. That leaves out the forces between an atom and its own copies, the nearest 3.5 Å away, so an atom that moved alone could be far faster. The root mean square of all the frequencies at Γ, with the three acoustic ones as zero, is 142 cm⁻¹."], "on_the_method": {"caveats": ["The lowest frequency is too near zero to tell whether the crystal would distort, since for such a vibration a real one under 20 cm⁻¹ can't be told from an imaginary one."]}}, "run_times": {"this_calculation": ["Our DFT code, r²SCAN+D4 finite-difference Γ-point phonons with their ground state (12 atoms, 294 k-points): 9.2 min on 16 vCPUs (AMD EPYC)."]}}